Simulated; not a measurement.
{"formula": "CoZn4", "space_group": "I4/mmm", "property": "magnetic ground state among collinear orders", "method": {"name": "r²SCAN", "program": "dft", "known_error": "On metals of V to Ni other than oxides and halides in our tests, it told rightly whether a magnet has a net moment or is an antiferromagnet in 82 of 96, made strong magnets' net moments 14% too large on average, and gave moments to 13 of 22 that have no magnetic order. Its competing phases and elements may have used any of our builds. Put on one zero, their energies agreed within 0.13 meV per atom in nine of ten, but about one magnetic run in fifty ended in another state."}, "notes": ["The moments are spins alone, and a site's is that within a sphere whose radius is about 0.4 of its atom's shortest bond.", "Another structure of this formula, one from Alexandria in space group I4/m, lies 48 meV per atom below the crystal.", "r²SCAN puts the magnetic metals Cr, Fe and Co too low in energy beside many of their compounds, so one that has been made can seem unstable, most of all where that element is among its competing phases.", "Plain r²SCAN's moments in the antiferromagnetic metals that we tested were about right where the measured ones are large, but 1 to 2 μB too high where those are about 2 μB or less. Plain r²SCAN also gives moments, small or large, to many metals that have no magnetic order."], "caution": "Some of these results are doubtful; see the notes after them.", "structure": {"cell": {"a": 3.016, "c": 14.528}, "sites": [["Co", "2a", 0, 0, 0], ["Zn", "4e", 0, 0, 0.1959], ["Zn", "4e", 0, 0, 0.4093]], "relaxed_in": "r²SCAN", "starting_structure": "a calculated one from the Alexandria database"}, "values": {"magnetic_order": "antiferromagnetic", "kind_of_order_is_decided_in_this_method": true, "net_moment_μB_per_formula_unit": 0.0, "site_moments_μB": {"Co": [1.43, -1.43]}, "list_of_orders": [{"order": "the ground state's order (spins opposed in all of the Co–Co pairs at 3.01 Å, none at 4.26 Å and half at 7.51 Å)", "energy_meV_per_magnetic_atom": -46}, {"order": "spins opposed in half of the Co–Co pairs at 3.01 Å, all at 4.26 Å and half at 7.51 Å", "energy_meV_per_magnetic_atom": -36}, {"order": "spins opposed in 3/4 of the Co–Co pairs at 3.01 Å, half at 4.26 Å and half at 7.51 Å", "energy_meV_per_magnetic_atom": -34}, {"order": "spins opposed in half of the Co–Co pairs at 3.01 Å, half at 4.26 Å and 1/4 at 7.51 Å", "energy_meV_per_magnetic_atom": -31}, {"order": "parallel spins (0.9 μB on Co)", "energy_meV_per_magnetic_atom": 0}]}, "ground_state": {"method": "r²SCAN", "program": "dft", "energy_above_hull_meV_per_atom": 88}, "notes_on_the_results": {"notes": ["By their coarse meshes of k-points, the list's energies can be several meV off.", "Spins are opposed in all of the Co–Co pairs at 3.02 Å and in none at 4.27 Å. The spins form alternating (110) layers, 2.1 Å apart.", "This is the lowest state found from nine collinear starts. The list's distances and energies, per Co, are from rougher runs with fewer k-points, on the structure relaxed from parallel spins. With the two compared states relaxed and with the full k-points, this state lies 74 meV per Co below parallel spins. The list leaves out further states, from −17.5 up."]}}